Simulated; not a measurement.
{"formula": "Cs2Sn2ICl5", "space_group": "Amm2", "property": "electric field gradients and quadrupole couplings", "method": {"name": "r²SCAN+rVV10", "program": "dft", "known_error": "In our tests on 74 crystals, 83 quadrupole couplings of various elements lay typically 10% from the measured ones, and within 25% four times in five, though small ones can be far off."}, "notes": ["The gradients are for atoms at rest. Vzz is the tensor's principal value of largest size. A coupling is the size of eQVzz/h, for the isotope's tabulated quadrupole moment Q (Stone, IAEA, INDC(NDS)-0833, 2021). A site's number counts its element's sites in the structure's order.", "Spin–orbit coupling is left out, which can move the gradients at and beside Sn and I. In our tests it moved some heavy elements' by next to nothing, and Bi's in Bi₂Se₃ by over half.", "The remaining notes are on the crystal's structure and ground state.", "The gap of a halide in r²SCAN+rVV10 is typically 25 to 35% too narrow, by our tests.", "With spin–orbit coupling a gap in r²SCAN+rVV10 is usually too narrow, so it needn't be nearer the real one than the gap without."], "caution": "The crystal's structure or ground state is in some doubt; see the notes after the results.", "values": {"sites": {"Cs1": {"Vzz_1e21_V_per_m2": 4.75, "asymmetry": 0.33, "isotope": "133Cs", "quadrupole_coupling_size_MHz": 0.394, "highest_NQR_line_MHz": 0.083}, "Cs2": {"Vzz_1e21_V_per_m2": 3.04, "asymmetry": 0.08, "isotope": "133Cs", "quadrupole_coupling_size_MHz": 0.252, "highest_NQR_line_MHz": 0.054}, "Sn": {"Vzz_1e21_V_per_m2": -5.09, "asymmetry": 0.52}, "I": {"Vzz_1e21_V_per_m2": 30.8, "asymmetry": 0.09, "isotope": "127I", "quadrupole_coupling_size_MHz": 512, "highest_NQR_line_MHz": 153}, "Cl1": {"Vzz_1e21_V_per_m2": 10.6, "asymmetry": 0.07, "Vzz_axis": "along b (towards a neighbouring Sn)", "isotope": "35Cl", "quadrupole_coupling_size_MHz": 20.9, "highest_NQR_line_MHz": 10.4}, "Cl2": {"Vzz_1e21_V_per_m2": 10.3, "asymmetry": 0.04, "Vzz_axis": "along a (towards a neighbouring Sn)", "isotope": "35Cl", "quadrupole_coupling_size_MHz": 20.3, "highest_NQR_line_MHz": 10.1}, "Cl3": {"Vzz_1e21_V_per_m2": 10.5, "asymmetry": 0.05, "Vzz_axis": "along c (towards a neighbouring Sn)", "isotope": "35Cl", "quadrupole_coupling_size_MHz": 20.8, "highest_NQR_line_MHz": 10.4}}}, "structure": {"cell": {"a": 5.549, "b": 11.735, "c": 11.133}, "sites": [["Cs", "2a", 0, 0, 0], ["Cs", "2a", 0, 0, 0.4667], ["Sn", "4e", 0.5, 0.2343, 0.2276], ["I", "2b", 0.5, 0, 0.7562], ["Cl", "2b", 0.5, 0, 0.1979], ["Cl", "4d", 0, 0.2215, 0.2301], ["Cl", "4e", 0.5, 0.2054, 0.4564]], "relaxed_in": "r²SCAN+rVV10", "starting_structure": "a calculated one, made by putting other elements into a structure from the Materials Project or the Crystallography Open Database and relaxing it with the learned potential PET-OMat"}, "ground_state": {"method": "r²SCAN+rVV10", "program": "dft", "energy_above_hull_meV_per_atom": 31, "magnetic_order": "none"}, "notes_on_the_results": {"notes": ["By Löwdin's projections, Cl1's p orbital along the axis of Vzz holds 1.67 electrons, and the two across it 1.88 each on average; Cl2's p orbital along the axis of Vzz holds 1.68 electrons, and the two across it 1.90 each on average; Cl3's p orbital along the axis of Vzz holds 1.67 electrons, and the two across it 1.89 each on average. These counts move charge from anions to cations, so they compare only between sites with like neighbours, and to about 0.03 electron. In our tests such counts followed large changes of a gradient, but not always those of about 10%.", "The remaining notes are on the crystal's structure and ground state.", "The crystal's relaxation moved far from the starting structure."]}, "run_times": {"this_property": ["r²SCAN+rVV10 single point with electric field gradients (10 atoms, 120 k-points): 34 s on 4 vCPUs (Intel Xeon).", "r²SCAN+rVV10 single point (10 atoms, 120 k-points): 30 s on 4 vCPUs (Intel Xeon).", "Together these used 4.3 vCPU-minutes."]}}